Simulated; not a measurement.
{"material": "Im-3m Nb(100) on I4/mmm Hf₃Te₂(001)", "family": "joints between two conductors", "design": {"substrate": "Hf3Te2", "film": "Nb", "fit": 1}, "method": "One abrupt interface between two stoichiometric slabs in vacuum, at 0 K, with the film strained to the substrate. Indices are on the axes of each space group's standard setting. Each crystal was relaxed beforehand in r²SCAN+rVV10 in VASP. The learned potential PET-MAD ranked its faces and endings, and with D3 chose the arrangement, and but for magnetic metals and some other magnets set the film's thinning and inner displacements and each slab's far face, which DFT holds as they are. r²SCAN+rVV10 in our DFT code (PAW, 480 eV, dipole correction) relaxed up to 6 Å on each side of the interface, and the same atoms of each slab alone, for up to three pairs of endings. The values are those of the pair with the highest work of separation less the cost of its two cuts, which is the potential's less what the bare slabs gain in DFT.", "check_against_measurements": {"summary": "The works were compared with published values for 30 pairs. The 6 pairs of solid elements, whose values rest on estimated surface energies, were 0.27 J/m² off (root mean square), but the 24 of a metal on a carbide, nitride or boride, mostly measured as liquid drops and then raised by 28% (the median by which the solid metals' calculated surface energies exceed their liquids' measured surface tensions), were 1.3 J/m² too high on average, and their differences hardly beat predicting none (1.15 against 1.26 J/m²). The work functions of 41 faces, nearly all of elements, were 0.31 eV off, and 0.11 eV too low on average. Works between other compounds, and the distance, are unchecked. About a fifth of the library was added after this comparison: most of its magnets, ordered alloys and semimetals, every crystal of over 24 atoms, and those with Pr, Nd or a noble gas.", "properties": {"work of separation": {"bar": "missed, with an error in a change of 1.18 J/m², against a bar of 0.45 and 1.44 for predicting no change", "least_change_taken_as_resolved": "1.45 J/m²"}, "contact potential": {"bar": "missed, with an error in a change of 0.41 eV, against a bar of 0.30 and 0.82 for predicting no change", "least_change_taken_as_resolved": "0.45 eV"}}}, "warnings": ["Nothing tests how far the two crystals would react in time, or whether this interface could be grown. Other faces, endings or oxygen contents can give very different values."], "substrate": {"formula": "Hf3Te2", "space_group": "I4/mmm", "lattice_lengths_A": [3.68, 3.68, 18.276], "face": "(001)", "cells_in_the_ending": 1, "outer_planes_before_relaxing": "Te, Hf at 1.3 Å", "on_the_relaxed_bare_face": "each element's outermost atom lies at a depth of 0.0 Å for Te and 1.3 Å for Hf", "bare_work_function_eV": 4.05}, "film": {"formula": "Nb", "space_group": "Im-3m", "lattice_lengths_A": [3.294, 3.294, 3.294], "face": "(100)", "cells_in_the_ending": 1, "outer_planes_before_relaxing": "Nb, Nb at 1.6 Å", "note": "The lattice lengths are the unstrained crystal's, and the bare levels the strained film's.", "bare_work_function_eV": 3.65}, "fit": "5 cells of Nb(100) on 4 of Hf₃Te₂(001), with [012] along [010], in 54.2 Å² and 75 atoms; the film is strained by −0.1% and −0.1% in the plane and +0.2% along its normal", "values": {"work_of_separation_J_per_m2": 1.53, "shortest_distance_across_A": 2.74, "contact_potential_eV": -0.39}, "standard_errors": {}, "definitions": {"work_of_separation_J_per_m2": "The energy to part the interface into two relaxed slabs, with the film still strained.", "shortest_distance_across_A": "The shortest distance between an atom of the substrate and one of the film.", "contact_potential_eV": "The film's work function less the substrate's, on the bare faces that join."}, "search": ["the learned potential PET-MAD, with D3's dispersion, relaxed 32 placings, and has a work of separation of 1.89 J/m² for this one", "Hf₃Te₂ ends, before relaxing and in one cell of its face, in Te, Hf at 1.3 Å"], "other_endings": [], "bonding": "shortest distance across 2.74 Å (Nb–Te, the film's atom first); contacts within 1.17 times their covalent radii and 0.7 Å of both atoms' shortest: Nb–Te 16.6 per nm² at 2.74–3.02 Å", "structure": {"cell_A": [[7.36, 0.0, 0.0], [0.0, 7.36, 0.0], [0.0, 0.0, 40.32]], "symbols": "Te Hf Hf Hf Te Te Hf Hf Hf Te Te Hf Hf Hf Te Te Hf Hf Hf Te Te Hf Hf Hf Te Te Hf Hf Hf Te Te Hf Hf Hf Te Te Hf Hf Hf Te Nb Nb Nb Nb Nb Nb Nb Nb Nb Nb Nb Nb Nb Nb Nb Nb Nb Nb Nb Nb Nb Nb Nb Nb Nb Nb Nb Nb Nb Nb Nb Nb Nb Nb Nb", "substrate_atoms": 40, "positions_from_the_learned_potential_A": [[1.84, 1.84, 6.61], [0.0, 7.36, 7.94], [1.84, 1.84, 9.62], [0.0, 0.0, 11.32], [1.84, 1.84, 12.64], [0.0, 0.0, 15.72], [1.84, 1.84, 17.03], [0.0, 0.0, 18.7], [1.86, 1.85, 20.38], [3.68, 3.68, 21.91], [1.84, 5.52, 6.61], [0.0, 3.68, 7.94], [1.84, 5.52, 9.62], [0.0, 3.68, 11.32], [1.84, 5.52, 12.64], [0.0, 3.68, 15.72], [1.84, 5.52, 17.03], [0.01, 3.68, 18.72], [1.86, 5.51, 20.38], [3.68, 0.0, 21.67], [5.53, 1.84, 6.61], [3.68, 7.36, 7.94], [5.52, 1.84, 9.62], [3.68, 0.0, 11.32], [5.52, 1.84, 12.64], [3.68, 0.0, 15.72], [5.52, 1.84, 17.03], [3.68, 0.0, 18.72], [5.5, 1.86, 20.37], [0.01, 3.68, 21.66], [5.53, 5.52, 6.61], [3.68, 3.68, 7.94], [5.52, 5.52, 9.62], [3.68, 3.68, 11.32], [5.52, 5.52, 12.64], [3.68, 3.68, 15.72], [5.52, 5.52, 17.03], [3.67, 3.68, 18.77], [5.5, 5.5, 20.37], [7.35, 7.35, 21.58], [3.0, 1.49, 33.71], [5.21, 0.76, 32.24], [5.95, 2.97, 30.57], [5.21, 0.76, 28.91], [5.94, 2.98, 27.25], [5.18, 0.76, 25.58], [5.81, 3.08, 23.97], [4.48, 5.91, 33.71], [6.69, 5.18, 32.24], [0.06, 0.03, 30.57], [6.69, 5.18, 28.91], [0.05, 0.02, 27.28], [6.65, 5.15, 25.59], [0.06, 0.02, 24.31], [0.06, 0.02, 33.71], [2.27, 6.65, 32.24], [3.01, 1.5, 30.57], [2.27, 6.65, 28.91], [3.02, 1.49, 27.26], [2.28, 6.62, 25.59], [3.08, 1.58, 23.96], [1.53, 4.44, 33.71], [3.74, 3.7, 32.24], [4.48, 5.91, 30.57], [3.74, 3.7, 28.91], [4.45, 5.92, 27.25], [3.72, 3.69, 25.68], [4.32, 5.8, 23.96], [5.95, 2.96, 33.71], [0.8, 2.23, 32.24], [1.54, 4.44, 30.57], [0.8, 2.23, 28.91], [1.51, 4.42, 27.26], [0.79, 2.25, 25.6], [1.58, 4.29, 23.96]], "relaxed_positions_A": [[1.84, 1.84, 6.61], [0.0, 7.36, 7.94], [1.84, 1.84, 9.62], [0.0, 0.0, 11.32], [1.84, 1.84, 12.64], [0.0, 0.0, 15.72], [1.84, 1.84, 17.03], [0.0, 0.0, 18.71], [1.85, 1.86, 20.42], [3.68, 3.69, 21.93], [1.84, 5.52, 6.61], [0.0, 3.68, 7.94], [1.84, 5.52, 9.62], [0.0, 3.68, 11.32], [1.84, 5.52, 12.64], [0.0, 3.68, 15.72], [1.84, 5.52, 17.03], [0.0, 3.68, 18.73], [1.86, 5.51, 20.42], [3.68, -0.0, 21.69], [5.53, 1.84, 6.61], [3.68, 7.36, 7.94], [5.52, 1.84, 9.62], [3.68, 0.0, 11.32], [5.52, 1.84, 12.64], [3.68, 0.0, 15.72], [5.52, 1.84, 17.03], [3.68, 0.0, 18.73], [5.5, 1.85, 20.42], [0.0, 3.68, 21.69], [5.53, 5.52, 6.61], [3.68, 3.68, 7.94], [5.52, 5.52, 9.62], [3.68, 3.68, 11.32], [5.52, 5.52, 12.64], [3.68, 3.68, 15.72], [5.52, 5.52, 17.03], [3.68, 3.68, 18.79], [5.51, 5.5, 20.41], [7.35, 7.35, 21.61], [3.01, 1.49, 33.73], [5.22, 0.76, 32.26], [5.95, 2.97, 30.6], [5.22, 0.76, 28.93], [5.94, 2.98, 27.28], [5.19, 0.76, 25.65], [5.81, 3.12, 23.99], [4.48, 5.91, 33.73], [6.69, 5.17, 32.26], [0.06, 0.03, 30.6], [6.69, 5.18, 28.93], [0.06, 0.02, 27.28], [6.66, 5.15, 25.65], [0.06, 0.01, 24.35], [0.06, 0.02, 33.73], [2.27, 6.65, 32.26], [3.01, 1.5, 30.6], [2.27, 6.65, 28.93], [3.02, 1.49, 27.28], [2.27, 6.62, 25.65], [3.14, 1.56, 23.99], [1.53, 4.43, 33.73], [3.74, 3.7, 32.26], [4.48, 5.91, 30.6], [3.74, 3.7, 28.93], [4.45, 5.91, 27.27], [3.72, 3.69, 25.7], [4.28, 5.81, 23.99], [5.95, 2.96, 33.73], [0.8, 2.23, 32.26], [1.54, 4.44, 30.6], [0.8, 2.23, 28.93], [1.52, 4.41, 27.28], [0.79, 2.24, 25.65], [1.57, 4.25, 23.99]], "largest_force_eV_per_A": 0.064}, "run_times": ["structure search with the learned potential PET-MAD and D3 (75 atoms): 83 s on 16 vCPUs (AMD EPYC).", "r²SCAN+rVV10 relaxation of a slab in our DFT code, 3 runs (35 to 75 atoms): 29 to 143 s each on 16 vCPUs (AMD EPYC, Intel Xeon).", "r²SCAN+rVV10 single point of a slab in our DFT code, 3 runs (35 to 75 atoms): 23 to 142 s each on 16 vCPUs (AMD EPYC)."]}